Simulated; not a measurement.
{"series": "Si3H8* + Br* → SiH3SiH2SiH2* + HBr* on tetragonal MoSi₂(112)", "what_changes": "the layer that covers the face", "about": "These values are gathered from the members' own records, and the series may have further members that aren't given here. A pair of members is compared in the methods that have both. The methods disagree on it if two put it in opposite orders, each by more than any stated margin, and it's otherwise too close to tell if one is within that margin. Signs are counted likewise. A percentage is null where the mean size is within the margin. Agreement between methods doesn't show that they're right.", "quantities": [{"quantity": "the top above the reactants, in eV", "methods_and_checks": ["Plane-wave PAW DFT. rev-vdW-DF2 made the structures and vibrations, from starts that learned potentials proposed, and r²SCAN+rVV10, optB88-vdW and RPBE are single points on those structures. optB88-vdW is close kin to rev-vdW-DF2, so their agreement shows little. RPBE has no dispersion, so it binds large fragments too weakly, to the slab and to each other. A star marks what is adsorbed. Energies are electronic, with no zero-point energy unless they say so. PET-MAD ran with D3 dispersion. A covered cell keeps its whole layer, and no barrier to getting through that is counted. Against 15 barriers of small molecules on Ru, Rh, Ir and NiAl, derived from measurements (three are those of functionals that match molecular beams, one of them RPBE), the mean absolute error was 0.41 eV (46% of the mean size) in rev-vdW-DF2, 0.50 (55%) in r²SCAN+rVV10, 0.35 (39%) in optB88-vdW and 0.16 (18%) in RPBE. On average rev-vdW-DF2 put the 7 from the gas 0.56 eV (77%) too low, the 5 splittings on the surface 0.29 eV (31%) too low and the 3 recombinations 0.28 eV (22%) too high. In rev-vdW-DF2, 29 differences between them of over 0.2 eV (0.87 on average) were 58% off, and 86% had the right sign. So rev-vdW-DF2 missed our pass mark (0.2 eV and 25%, with differences under 50% off and 85% right in sign). RPBE met it. Trends between faces are barely tested. No measured case had a halogen, a precursor or a large ligand, or was on Mo or a silicide. That check is of clean faces. Among spectators only two values were checked, water's binding among O on Ru and CO's barrier to burning among O on Rh (with 0.44 of a layer, against the measured 0.5), and the mean absolute error was 0.18 eV (20% of the mean size) in rev-vdW-DF2, 0.33 (37%) in r²SCAN+rVV10, 0.18 (21%) in optB88-vdW and 0.27 (30%) in RPBE. These are too few for a pass."], "members": [{"member": "none", "rev-vdW-DF2": 1.25, "r²SCAN+rVV10": 1.3, "optB88-vdW": 1.36, "RPBE": 1.54}, {"member": "Br*, 8 in the cell, or 6.5 a nm²", "note": "Its own record lists doubts. ", "rev-vdW-DF2": 2.3, "r²SCAN+rVV10": 2.32, "optB88-vdW": 2.56, "RPBE": 3.01}], "agreement": {"margin": 0.05, "all methods but RPBE": {"on_each_member's_sign": {"agree": 2, "disagree": 0}, "on_each_pair's_order": {"agree": 1, "disagree": 0}}, "all methods": {"on_each_member's_sign": {"agree": 2, "disagree": 0}, "on_each_pair's_order": {"agree": 1, "disagree": 0}}, "r²SCAN+rVV10 against rev-vdW-DF2": {"on_each_member's_sign": {"agree": 2, "disagree": 0}, "on_each_pair's_order": {"agree": 1, "disagree": 0}, "mean_difference": 0.035, "mean_absolute_difference_as_percent_of_the_mean_size": 2.0, "mean_absolute_difference_in_changes_between_members_as_percent_of_their_mean_size": 2.9}, "optB88-vdW against rev-vdW-DF2": {"on_each_member's_sign": {"agree": 2, "disagree": 0}, "on_each_pair's_order": {"agree": 1, "disagree": 0}, "mean_difference": 0.185, "mean_absolute_difference_as_percent_of_the_mean_size": 10.4, "mean_absolute_difference_in_changes_between_members_as_percent_of_their_mean_size": 14.3}, "RPBE against rev-vdW-DF2": {"on_each_member's_sign": {"agree": 2, "disagree": 0}, "on_each_pair's_order": {"agree": 1, "disagree": 0}, "mean_difference": 0.5, "mean_absolute_difference_as_percent_of_the_mean_size": 28.2, "mean_absolute_difference_in_changes_between_members_as_percent_of_their_mean_size": 40.0}}}]}